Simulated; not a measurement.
{"formula": "Ni4PdAl5", "space_group": "P4/mmm", "property": "relaxed structure and formation energy", "method": {"name": "r²SCAN", "program": "dft", "known_error": "On alloys and other crystals with few anions or none in our tests, it missed measured formation enthalpies by 0.05 eV per atom and volumes by 1.5% on average. Its competing phases and elements may have used any of our builds. Put on one zero, their energies agreed within 0.13 meV per atom in nine of ten, but about one magnetic run in fifty ended in another state."}, "notes": ["A learned potential took the relaxation's first steps, and DFT finished it. No distortion of lower symmetry was looked for, except any that an order of spins or orbitals brings, so the crystal may be unstable against one.", "The hull is built from a list of measured and predicted phases of these elements, in the same method. Most of those were relaxed by a learned potential and then loosely by DFT, which in a few left the potential's cell as it was.", "In our tests the cohesive energies of 22 transition metals missed by 0.4 eV per atom on average, and a compound carries its elements' errors in proportion.", "The states at the Fermi level are averaged over about 0.1 eV.", "A label such as Ni1 counts that element's sites, in the structure's order.", "The formation energy is relative to ferromagnetic fcc Ni, fcc Pd (ferromagnetic in r²SCAN, unlike the real metal; the moments lower that metal by about 10 meV per Pd atom) and fcc Al.", "Our list of phases has no other structure of this formula, so none was compared."], "structure": {"cell": {"a": 2.887, "c": 14.679}, "sites": [["Ni", "2g", 0, 0, 0.2102], ["Ni", "2g", 0, 0, 0.4039], ["Pd", "1a", 0, 0, 0], ["Al", "1d", 0.5, 0.5, 0.5], ["Al", "2h", 0.5, 0.5, 0.1136], ["Al", "2h", 0.5, 0.5, 0.3067]], "relaxed_in": "r²SCAN", "before_relaxation": {"source": "a calculated one from the Alexandria database", "space_group": "P4/mmm", "cell": {"a": 2.932, "c": 14.649}, "sites": [["Ni", "2g", 0, 0, 0.2096], ["Ni", "2g", 0, 0, 0.4035], ["Pd", "1a", 0, 0, 0], ["Al", "1d", 0.5, 0.5, 0.5], ["Al", "2h", 0.5, 0.5, 0.1132], ["Al", "2h", 0.5, 0.5, 0.3063]]}}, "values": {"formation_energy_eV_per_atom": -0.713, "energy_above_hull_meV_per_atom": 13, "cohesive_energy_eV_per_atom": 4.78, "band_gap_eV": 0.0, "states_at_fermi_level_per_eV_per_atom": 0.38, "unenhanced_sommerfeld_coefficient_mJ_per_K2_per_mol_of_atoms": 0.91, "density_g_per_cm3": 6.46, "volume_Å3_per_atom": 12.24, "magnetic_order": "none", "dimensions_of_bonding": 3, "is_polar": false, "nearest_neighbours_Å": {"Ni–Al": 2.48, "Pd–Al": 2.64}, "neighbours": {"Ni1": "8 Al at 2.49 Å and 5 Ni (1 at 2.84 and 4 at 2.89 Å)", "Ni2": "8 Al (4 at 2.48 and 4 at 2.49 Å) and 6 Ni (1 at 2.82, 1 at 2.84 and 4 at 2.89 Å)", "Pd": "8 Al at 2.64 Å and 4 Pd at 2.89 Å", "Al1": "8 Ni at 2.48 Å and 6 Al (2 at 2.84 and 4 at 2.89 Å)", "Al2": "4 Ni at 2.49 Å, 4 Pd at 2.64 Å and 5 Al (1 at 2.83 and 4 at 2.89 Å)", "Al3": "8 Ni at 2.49 Å and 6 Al (1 at 2.83, 1 at 2.84 and 4 at 2.89 Å)"}, "shortest_distances_of_other_pairs_Å": {"Ni–Pd": 3.08}, "lowest_mixture_of_other_formulas": [{"formula": "NiAl", "space_group": "Pm-3m", "share_of_atoms": 0.8, "formation_energy_eV_per_atom": -0.676, "structure_is_from": "the Materials Project"}, {"formula": "PdAl", "space_group": "P2_13", "share_of_atoms": 0.2, "formation_energy_eV_per_atom": -0.926, "structure_is_from": "the Materials Project"}], "energy_above_that_mixture_meV_per_atom": 13}, "notes_on_the_results": {"notes": ["The relaxed crystal is itself among the listed phases, one from Alexandria.", "No lower state came from starting with parallel or opposed spins."]}, "run_times": {"relaxation_and_ground_state": ["The learned potential PET-OMat, first guess at the structure, which DFT may not use (10 atoms): 10 s on 4 vCPUs (AMD EPYC).", "r²SCAN single point, 11 runs: from 8 s (10 atoms, 288 k-points, light settings) to 24 s (20 atoms, 144 k-points, spin-polarised, light settings) on 4 vCPUs (AMD EPYC), summing to 2.8 min.", "r²SCAN relaxation (10 atoms, 324 k-points, 6 steps): 19 s on 4 vCPUs (AMD EPYC).", "r²SCAN relaxation (10 atoms, 864 k-points, 4 steps): 9 s on 16 vCPUs (AMD EPYC).", "r²SCAN single point with band energies (10 atoms, 392 k-points, bands at 198 k-points): 9 s on 16 vCPUs (AMD EPYC).", "Together these used 18 vCPU-minutes."]}}